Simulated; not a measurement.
{"formula": "CdTe", "space_group": "P6_3mc", "property": "Seebeck coefficient against doping and temperature", "of": {"carriers": "holes"}, "method": {"name": "Boltzmann equation at a constant relaxation time, on r²SCAN's bands with spin–orbit coupling and without rVV10", "program": "The DFT code and BoltzTraP2 26.3.1"}, "notes": ["BoltzTraP2 interpolated the bands from 62 k-points that symmetry leaves distinct, and misses further points near the edges by about 2 meV.", "Each mass is that of one parabolic band with as many holes and the same conductivity or Seebeck coefficient.", "The values without an axis are for grains of all orientations side by side.", "While one sign of carrier conducts, the coefficient depends on how the relaxation time changes with energy, and not on its length. The second set of values has scattering in proportion to the density of states, which in doped crystals missed measurements by more, nearly always falling short, and sometimes had the wrong sign.", "The highest power factor is sought among the dopings of 10¹⁷ to 10²¹ per cm³ that give the coefficient the carriers' own sign, and leave the Fermi level within 0.5 eV of the gap.", "Doping only moves the Fermi level in the static crystal's bands, which is crude at 10²¹ per cm³. Phonon drag and polarons are left out, and whether the crystal can be so doped or so heated isn't calculated.", "The remaining notes are on the crystal's structure and ground state.", "The gap in r²SCAN+rVV10 is typically 20 to 30% too narrow, by our tests.", "With spin–orbit coupling a gap in r²SCAN+rVV10 is usually too narrow, so it needn't be nearer the real one than the gap without."], "caution": "Some of these results are doubtful; see the notes after them.", "values": {"net_doping_per_cm3": [1e+18, 1e+19, 1e+20, 1e+21], "seebeck_coefficient_microvolt_per_K": {"300 K": [454, 268, 116, 30], "600 K": [568, 372, 189, 60], "900 K": [617, 430, 239, 88]}, "seebeck_coefficient_with_scattering_by_density_of_states_microvolt_per_K": {"300 K": [346, 172, 75, 12], "600 K": [485, 293, 133, 25], "900 K": [364, 356, 178, 40]}, "seebeck_coefficient_by_axis_microvolt_per_K": {"a": {"300 K": [440, 256, 112, 30], "600 K": [561, 365, 185, 60], "900 K": [614, 426, 236, 89]}, "c": {"300 K": [499, 304, 125, 31], "600 K": [586, 388, 196, 59], "900 K": [624, 438, 244, 85]}}, "conductivity_over_relaxation_time_1e18_per_ohm_m_s": {"300 K": [0.043, 0.41, 3.8, 33], "600 K": [0.039, 0.38, 3.7, 32], "900 K": [0.037, 0.36, 3.6, 31]}, "conductivity_over_relaxation_time_by_axis_1e18_per_ohm_m_s": {"a": {"300 K": [0.049, 0.46, 3.9, 32], "600 K": [0.041, 0.4, 3.8, 32], "900 K": [0.038, 0.37, 3.6, 31]}, "c": {"300 K": [0.031, 0.32, 3.6, 33], "600 K": [0.035, 0.35, 3.6, 33], "900 K": [0.035, 0.35, 3.5, 31]}}, "undoped_seebeck_coefficient_microvolt_per_K": {"600 K": -642, "900 K": -422}, "undoped_seebeck_coefficient_with_scattering_by_density_of_states_microvolt_per_K": {"600 K": -848, "900 K": -564}, "undoped_seebeck_coefficient_by_axis_microvolt_per_K": {"a": {"600 K": -616, "900 K": -408}, "c": {"600 K": -687, "900 K": -448}}, "undoped_conductivity_over_relaxation_time_1e18_per_ohm_m_s": {"600 K": 0.00017, "900 K": 0.0084}, "undoped_conductivity_over_relaxation_time_by_axis_1e18_per_ohm_m_s": {"a": {"600 K": 0.00017, "900 K": 0.0081}, "c": {"600 K": 0.00019, "900 K": 0.0091}}, "undoped_carriers_of_each_sign_per_cm3": {"600 K": 600000000000000.0, "900 K": 3.2e+16}, "fermi_level_below_the_valence_band_top_eV": {"300 K": [-0.06, 0.0, 0.1, 0.37], "600 K": [-0.2, -0.08, 0.07, 0.36], "900 K": [-0.35, -0.17, 0.02, 0.35]}, "conductivity_mass_in_electron_masses": {"300 K": [0.66, 0.68, 0.73, 0.86], "600 K": [0.73, 0.73, 0.76, 0.88], "900 K": [0.77, 0.77, 0.79, 0.9]}, "seebeck_mass_in_electron_masses": {"300 K": [0.74, 0.79, 0.93, 1.0], "600 K": [0.89, 0.9, 0.94, 1.0], "900 K": [0.94, 0.94, 0.96, 1.0]}, "highest_power_factor_over_relaxation_time_1e10_W_per_m_K2_s": {"300 K": 5.2, "600 K": 15, "900 K": 26}, "doping_at_that_power_factor_per_cm3": {"300 K": 1e+20, "600 K": 2e+20, "900 K": 4e+20}, "seebeck_coefficient_at_that_power_factor_microvolt_per_K": {"300 K": 118, "600 K": 131, "900 K": 134}, "gap_of_these_bands_eV": 1.01}, "structure": {"cell": {"a": 4.605, "c": 7.55}, "sites": [["Cd", "2b", "1/3", "2/3", 0], ["Te", "2b", "1/3", "2/3", 0.3742]], "relaxed_in": "r²SCAN+rVV10", "starting_structure": "a calculated one from the Materials Project"}, "ground_state": {"method": "r²SCAN+rVV10", "program": "dft", "energy_above_hull_meV_per_atom": 0, "magnetic_order": "none"}, "notes_on_the_results": {"notes": ["The undoped crystal's own electrons and holes change the coefficient by 10 μV/K or more up to 10¹⁸ per cm³ at 900 K, and the second set's often at heavier doping and lower temperature too. Those values hang on the gap, and on giving electrons and holes the same relaxation time. r²SCAN usually makes a gap too narrow. HSE06 gives these bands a gap of 1.32 eV.", "The bands have a gap of 1.01 eV, against a gap of 1.27 eV without spin–orbit coupling.", "Within 0.3 eV of their top, the valence bands have maxima at Γ (one valley) and at Γ (one valley, 0.04 eV lower).", "The undoped values hang on the gap, and the coefficient above all on the assumption that electrons and holes have the same relaxation time. At 600 and 900 K they hold only for a perfect crystal, since a real one's defects can outnumber so few carriers. At 600 K the coefficient can be tens of μV/K off, since the sums count no state over 18 kT from the Fermi level. At 300 K the gap is too wide for the sums to give them."], "on_the_method": {"known_error": "In our only tests with gaps over 1 eV in r²SCAN, on three oxides and TiCoSb, whose gaps reach 2.2 eV, it fell short of all 14 measured coefficients, typically by a third."}}, "run_times": {"this_property": ["r²SCAN single point, 2 runs (4 atoms): 6 s (75 k-points) and 7 s (320 k-points) on 4 vCPUs (AMD EPYC).", "r²SCAN single point with band energies, 2 runs (4 atoms, 75 k-points): 6 s (bands at 3 k-points) and 10 s (bands at 60 k-points) on 4 vCPUs (AMD EPYC).", "r²SCAN+SOC single point with band energies, 4 runs (4 atoms, 75 k-points): from 14 s (bands at 3 k-points) to 27 s (bands at 36 k-points) on 4 vCPUs, summing to 85 s.", "BoltzTraP2, band interpolation and Boltzmann transport (4 atoms, 12 bands, 62 irreducible k-points): 11 s on 4 vCPUs (AMD EPYC).", "BoltzTraP2, band interpolation and search for valleys (4 atoms, 12 bands, 62 irreducible k-points): 8 s on 4 vCPUs (AMD EPYC).", "Together these used 8.9 vCPU-minutes."]}}